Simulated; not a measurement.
{"formula": "Eu2FeH6", "space_group": "Fm-3m", "property": "phonon spectrum", "method": {"name": "harmonic phonons by finite displacements in r²SCAN", "program": "The DFT code for the forces and phonopy 4.13 for the interpolation, with our own scripts for the force constants and sums", "known_error": "In our tests of r²SCAN on magnetic insulators, mostly with a U, the highest optical frequency at Γ, without any longitudinal shift, was typically 1% from the measured one and at worst 35% (17 crystals), and the entropy, which lacks the spins' part, up to 22% too low (4)."}, "notes": ["The force constants are from frozen waves at 3 distinct wavevectors, on a superlattice that is at least 10 Å across.", "The sums over the modes are given whether or not the crystal survives to each temperature, and leave out anharmonicity, thermal expansion and the spins' part.", "An instability between the calculated wavevectors could be missed, as could a weak one to a uniform strain.", "The Debye temperature is that of a Debye spectrum with the same mean frequency, and can lie far from the usual one, which rests on the sound waves.", "The dispersion's lines are in the reciprocal axes of the conventional cell, and run from Γ up to the wave that doubles the primitive cell. A point with * is interpolated, which is least sure for the lowest branches, and can make a real mode imaginary. Without the LO–TO splitting, its longitudinal modes may be too low at ζ = 0, and any interpolated point is less sure.", "The remaining notes are on the crystal's structure and ground state.", "r²SCAN can make the volume of a compound of divalent Eu 5% too small.", "r²SCAN puts europium's filled 4f states too high, so the real gap may be much wider than r²SCAN's.", "r²SCAN can choose the wrong magnetic order, or give one to a crystal that really has none."], "caution": "Some of these results are doubtful; see the notes after them.", "values": {"has_imaginary_modes": false, "highest_frequency_cm-1": 1647, "optical_frequencies_at_gamma_cm-1": [106, 106, 106, 174, 174, 174, 582, 582, 582, 870, 870, 870, 906, 906, 906, 941, 941, 941, 1499, 1499, 1499, 1595, 1595, 1613], "frequencies_at_zone_boundary_cm-1": {"X": [66, 68, 68, 109, 109, 129, 178, 178, 219, 620, 626, 626, 872, 872, 879, 906, 908, 908, 941, 941, 960, 1490, 1490, 1505, 1566, 1592, 1647], "L": [75, 75, 93, 93, 100, 109, 175, 175, 208, 600, 621, 621, 865, 878, 878, 902, 902, 915, 940, 940, 959, 1468, 1468, 1556, 1576, 1612, 1612]}, "dispersion_cm-1": {"(ζ, 0, 0)": {"ζ = 0": [0, 0, 0, 106, 106, 106, 174, 174, 174, 582, 582, 582, 870, 870, 870, 906, 906, 906, 941, 941, 941, 1499, 1499, 1499, 1595, 1595, 1613], "ζ = 1/2*": [49, 49, 89, 93, 108, 108, 176, 176, 197, 601, 605, 605, 871, 871, 874, 906, 906, 906, 941, 941, 950, 1494, 1495, 1495, 1591, 1593, 1627], "ζ = 1": [66, 68, 68, 109, 109, 129, 178, 178, 219, 620, 626, 626, 872, 872, 879, 906, 908, 908, 941, 941, 960, 1490, 1490, 1505, 1566, 1592, 1647]}, "(ζ, ζ, 0)": {"ζ = 0": [0, 0, 0, 106, 106, 106, 174, 174, 174, 582, 582, 582, 870, 870, 870, 906, 906, 906, 941, 941, 941, 1499, 1499, 1499, 1595, 1595, 1613], "ζ = 1/2*": [61, 79, 88, 94, 102, 115, 176, 187, 198, 607, 614, 621, 869, 874, 878, 902, 906, 910, 939, 946, 952, 1468, 1496, 1514, 1582, 1612, 1621], "ζ = 1": [66, 68, 68, 109, 109, 129, 178, 178, 219, 620, 626, 626, 872, 872, 879, 906, 908, 908, 941, 941, 960, 1490, 1490, 1505, 1566, 1592, 1647]}, "(ζ, ζ, ζ)": {"ζ = 0": [0, 0, 0, 106, 106, 106, 174, 174, 174, 582, 582, 582, 870, 870, 870, 906, 906, 906, 941, 941, 941, 1499, 1499, 1499, 1595, 1595, 1613], "ζ = 1/4*": [49, 49, 74, 102, 102, 107, 175, 175, 192, 591, 602, 602, 867, 874, 874, 904, 904, 910, 940, 940, 950, 1483, 1483, 1520, 1602, 1604, 1604], "ζ = 1/2": [75, 75, 93, 93, 100, 109, 175, 175, 208, 600, 621, 621, 865, 878, 878, 902, 902, 915, 940, 940, 959, 1468, 1468, 1556, 1576, 1612, 1612]}}, "density_of_states": {"bin_width_cm-1": 100, "percent_of_modes": [14, 17, 3, 0, 0, 1, 10, 0, 11, 22, 0, 0, 0, 0, 7, 8, 7]}, "mean_frequency_cm-1": 756, "mean_frequency_by_element_cm-1": {"Eu": 93, "Fe": 237, "H": 1063}, "debye_temperature_of_the_mean_frequency_K": 1450, "widest_gap_cm-1": 508, "branch_groups": [{"branches": 6, "range_cm-1": [0, 129], "kinetic_energy_percent": {"Eu": 97}}, {"branches": 3, "range_cm-1": [174, 219], "kinetic_energy_percent": {"Fe": 88}}, {"branches": 3, "range_cm-1": [582, 628], "kinetic_energy_percent": {"H": 100}}, {"branches": 3, "range_cm-1": [865, 879], "kinetic_energy_percent": {"H": 100}}, {"branches": 3, "range_cm-1": [902, 915], "kinetic_energy_percent": {"H": 97}}, {"branches": 3, "range_cm-1": [939, 960], "kinetic_energy_percent": {"H": 100}}, {"branches": 3, "range_cm-1": [1468, 1556], "kinetic_energy_percent": {"H": 97}}, {"branches": 3, "range_cm-1": [1566, 1647], "kinetic_energy_percent": {"H": 100}}], "zero_point_energy_meV_per_atom": 140.5, "vibrational_free_energy_meV_per_atom": {"50 K": 140, "100 K": 138, "200 K": 130, "298 K": 117, "600 K": 53, "1000 K": -74}, "vibrational_entropy_J_per_K_mol_atoms": {"50 K": 2.0, "100 K": 5.5, "200 K": 10.8, "298 K": 14.8, "600 K": 25.3, "1000 K": 35.6}, "isochoric_heat_capacity_J_per_K_mol_atoms": {"50 K": 3.7, "100 K": 6.4, "200 K": 8.9, "298 K": 11.7, "600 K": 18.2, "1000 K": 21.8}, "isochoric_specific_heat_at_298_K_J_per_g_K": 0.287, "mean_on_site_force_constant_N_per_m": {"Eu": 86, "Fe": 383, "H": 75}, "rms_displacement_along_one_axis_at_298_K_Å": {"Eu": 0.088, "Fe": 0.077, "H": 0.149}, "rms_displacement_along_one_axis_at_0_K_Å": {"Eu": 0.036, "Fe": 0.042, "H": 0.135}}, "structure": {"cell": {"a": 7.264}, "sites": [["Eu", "8c", 0.25, 0.25, 0.25], ["Fe", "4a", 0, 0, 0], ["H", "24e", 0.2225, 0, 0]], "relaxed_in": "r²SCAN", "starting_structure": "a calculated one from the Materials Project"}, "ground_state": {"method": "r²SCAN", "program": "dft", "energy_above_hull_meV_per_atom": 0, "magnetic_order": "ferromagnetic"}, "notes_on_the_results": {"notes": ["With so small a gap the electrons are smeared by 0.15 eV, as a metal's are, which can put some of them across it.", "The band gap in r²SCAN is too small for Born charges, so the LO–TO splitting is left out near Γ, and the top of each band of modes may be too low. So may the highest frequency, and any gap between the bands may be too wide or not be real.", "The zone's boundary is listed only where a wave doubles the cell. The softest mode there has 100% of its kinetic energy on Eu, and moves the atoms mostly along the wavevector. Eu moves furthest.", "The forces are those of its calculated ferromagnetic order at 0 K."]}, "run_times": {"this_property": ["r²SCAN single point (9 atoms, 864 k-points, spin-polarised): 18 s on 4 vCPUs (AMD EPYC).", "r²SCAN single point, 11 runs (spin-polarised): from 35 s (9 atoms, 864 k-points) to 75 s (18 atoms, 432 k-points) on 16 vCPUs (AMD EPYC), summing to 10 min.", "phonopy, phonon spectrum and thermal properties from given force constants (9 atoms): 2 s on 4 vCPUs (AMD EPYC).", "phonopy, phonon density of states from given force constants (9 atoms): 3 s on 4 vCPUs (AMD EPYC).", "phonopy, phonon dispersion from given force constants (9 atoms): 3 s on 4 vCPUs (AMD EPYC).", "Together these used 2.8 vCPU-hours."]}}